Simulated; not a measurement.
{"formula": "C10H8O4", "space_group": "C2/c", "property": "electric field gradients and quadrupole couplings", "method": {"name": "r²SCAN+rVV10", "program": "dft", "known_error": "In our tests on 74 crystals, 83 quadrupole couplings of various elements lay typically 10% from the measured ones, and within 25% four times in five, though small ones can be far off."}, "notes": ["The gradients are for atoms at rest. Vzz is the tensor's principal value of largest size. A coupling is the size of eQVzz/h, for the isotope's tabulated quadrupole moment Q (Stone, IAEA, INDC(NDS)-0833, 2021). A site's number counts its element's sites in the structure's order.", "Our tests had no ²H. Where water or a CH₃, NH₃ or NH₄ group turns, a measured coupling is an average, and can be far smaller.", "The remaining notes are on the crystal's structure and ground state.", "In a crystal of molecules, the gap in r²SCAN+rVV10 was typically 35 to 45% narrower than by G₀W₀ in our tests."], "caution": "Some of these results are doubtful; see the notes after them.", "values": {"sites": {"C1": {"Vzz_1e21_V_per_m2": 2.41, "asymmetry": 0.23}, "C2": {"Vzz_1e21_V_per_m2": -1.92, "asymmetry": 0.98}, "C3": {"Vzz_1e21_V_per_m2": -0.98, "asymmetry": 0.84}, "C4": {"Vzz_1e21_V_per_m2": 2.07, "asymmetry": 0.4}, "C5": {"Vzz_1e21_V_per_m2": 3.67, "asymmetry": 0.85}, "H1": {"Vzz_1e21_V_per_m2": 2.85, "asymmetry": 0.07, "isotope": "2H", "quadrupole_coupling_size_MHz": 0.197, "highest_NQR_line_MHz": 0.151}, "H2": {"Vzz_1e21_V_per_m2": 2.91, "asymmetry": 0.04, "isotope": "2H", "quadrupole_coupling_size_MHz": 0.201, "highest_NQR_line_MHz": 0.153}, "H3": {"Vzz_1e21_V_per_m2": 2.96, "asymmetry": 0.04, "isotope": "2H", "quadrupole_coupling_size_MHz": 0.204, "highest_NQR_line_MHz": 0.155}, "H4": {"Vzz_1e21_V_per_m2": 2.38, "asymmetry": 0.15, "isotope": "2H", "quadrupole_coupling_size_MHz": 0.164, "highest_NQR_line_MHz": 0.129}, "O1": {"Vzz_1e21_V_per_m2": -12.6, "asymmetry": 0.52, "Vzz_axis": "at 87° to its shortest bond (to C)", "isotope": "17O", "quadrupole_coupling_size_MHz": 7.81, "highest_NQR_line_MHz": 2.24}, "O2": {"Vzz_1e21_V_per_m2": 12.4, "asymmetry": 0.23, "Vzz_axis": "at 46° to the line to its nearest atom, an H", "isotope": "17O", "quadrupole_coupling_size_MHz": 7.66, "highest_NQR_line_MHz": 2.28}}}, "structure": {"cell": {"a": 11.624, "b": 8.222, "c": 9.711, "beta": 126.38}, "sites": [["C", "8f", 0.0147, 0.1662, 0.337], ["C", "8f", 0.062, 0.3139, 0.1551], ["C", "8f", 0.0831, 0.4212, 0.2981], ["C", "8f", 0.1001, 0.3111, 0.4381], ["C", "8f", 0.1425, 0.2944, 0.0854], ["H", "8f", 0.0193, 0.0553, 0.3997], ["H", "8f", 0.1414, 0.4652, 0.831], ["H", "8f", 0.1814, 0.3118, 0.5748], ["H", "8f", 0.1792, 0.1634, 0.8757], ["O", "8f", 0.0966, 0.2128, 0.9554], ["O", "8f", 0.2316, 0.1334, 0.8257]], "relaxed_in": "r²SCAN+rVV10", "starting_structure": "a measured one from the Crystallography Open Database"}, "ground_state": {"method": "r²SCAN+rVV10", "program": "dft", "energy_above_hull_meV_per_atom": 331, "magnetic_order": "none"}, "notes_on_the_results": {"notes": ["By Löwdin's projections, O1's p orbital along the axis of Vzz holds 1.80 electrons, and the two across it 1.50 each on average; O2's p orbital along the axis of Vzz holds 1.36 electrons, and the two across it 1.73 each on average. These counts move charge from anions to cations, so they compare only between sites with like neighbours, and to about 0.03 electron. In our tests such counts followed large changes of a gradient, but not always those of about 10%.", "Where the asymmetry is near 1, Vzz's sign and axis say little.", "The remaining notes are on the crystal's structure and ground state.", "Its volume ends 8% smaller than in the measured structure from which it began. The calculation leaves out thermal and zero-point expansion.", "Another structure of this formula, one from the Materials Project in space group P-1, whose strongest bonds, judged by their lengths, form chains, lies 108 meV per atom below the crystal."]}, "run_times": {"this_property": ["r²SCAN+rVV10 single point with electric field gradients (44 atoms, 120 k-points): 17 s on 16 vCPUs (Intel Xeon).", "r²SCAN+rVV10 single point (44 atoms, 120 k-points): 24 s on 16 vCPUs (Intel Xeon).", "Together these used 11 vCPU-minutes."]}}